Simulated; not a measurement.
{"formula": "Pt5Cu2Sn", "space_group": "Pbam", "property": "Mössbauer parameters", "of": {"nucleus": "119Sn"}, "method": {"name": "r²SCAN", "program": "dft", "known_error": "In our tests its isomer shifts missed 27 measured ones by 0.12 mm/s on average, and its splittings were typically a quarter off, and too large for tin(II)."}, "notes": ["The parameters are for atoms at rest. Velocities are for the γ ray of 23.87 keV. The splitting has the sign of eQVzz, for the excited level's tabulated quadrupole moment Q of −132 mb (Stone, IAEA, INDC(NDS)-0833, 2021).", "The isomer shift is against CaSnO₃ or SnO₂, from the density at the nucleus by a straight line that is fitted to the measured shifts of 27 sites. How well it ranks similar crystals hasn't been tested.", "Spin–orbit coupling is left out, which can move the gradients at and beside Pt and Sn. In our tests it moved some heavy elements' by next to nothing, and Bi's in Bi₂Se₃ by over half."], "structure": {"cell": {"a": 5.52, "b": 10.916, "c": 3.981}, "sites": [["Pt", "2a", 0, 0, 0], ["Pt", "4g", 0.0239, 0.2543, 0], ["Pt", "4h", 0.2374, 0.6195, 0.5], ["Cu", "4h", 0.2206, 0.8653, 0.5], ["Sn", "2c", 0, 0.5, 0]], "relaxed_in": "r²SCAN", "starting_structure": "a calculated one from the Alexandria database"}, "values": {"sites": {"Sn": {"isomer_shift_mm_per_s": 1.24, "quadrupole_splitting_mm_per_s": 0.75, "Vzz_1e21_V_per_m2": -8.68, "asymmetry": 0.49, "Vzz_axis": "at 28° to its shortest bond (to Pt)"}}}, "ground_state": {"method": "r²SCAN", "program": "dft", "energy_above_hull_meV_per_atom": 30, "magnetic_order": "none"}, "notes_on_the_results": {"notes": ["By Löwdin's projections, Sn's valence shell holds 1.36 s and 2.83 p electrons, of which the p orbital along the axis of Vzz holds 0.98 electrons, and the two across it 0.92 each on average. These counts move charge from anions to cations, so they compare only between sites with like neighbours, and to about 0.03 electron. In our tests an imbalance of under 0.2 electron followed the gradient poorly. In a few test crystals an s electron was worth about +3.6 mm/s of shift, and a p electron −0.4."]}, "run_times": {"this_property": ["r²SCAN single point with electric field gradients, 2 runs (16 atoms): 16 s (378 k-points) and 51 s (800 k-points) on 16 vCPUs (Intel Xeon).", "r²SCAN single point (16 atoms, 378 k-points): 51 s on 16 vCPUs (Intel Xeon).", "Together these used 31 vCPU-minutes."]}}